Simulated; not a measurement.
{"formula": "YB6", "space_group": "Pm-3m", "property": "surface energy and work function", "of": {"face": "(1 1 1)", "termination": "3 B, with Y at 0.47 Å beneath it as cut"}, "method": {"name": "r²SCAN on a slab", "program": "dft", "known_error": "In our r²SCAN tests, work functions were 0.2 eV too low on average and up to 0.7 (37 faces of 16 crystals), and five elements' mean surface energies within 21% of measurement; compounds' are untested."}, "notes": ["The surface stress is rough: in our test on one face of a metal, it went from 0.8 to 1.9 N/m with the mesh and the thickness.", "The cut breaks 41.4 Y–B (3.00 Å) and 20.7 B–B (1.74 Å) bonds per nm², for the two new faces together.", "The slab is bare and stoichiometric. A learned potential (PET-OMat) chose its cut and starting positions, from which r²SCAN relaxed it. A reconstruction may have been missed, and no other thickness was tried."], "values": {"surface_energy_J_per_m2": 1.42, "work_function_eV": 4.17, "tensile_surface_stress_averaged_over_directions_N_per_m": 0.8, "outer_atoms_move_out_from_slab_middle_A": {"B": -0.12}}, "measured": ["Measured on YB6 (Pm-3m): work function 2.22 eV (extrapolated to 0 K; increases linearly with temperature, thermionic emission).", "Measured on YB6 (Pm-3m): work function 2.2 eV (apparent (Richardson) work function, thermionic emission)."], "structure": {"cell": {"a": 4.089}, "sites": [["Y", "1a", 0, 0, 0], ["B", "6f", 0.1989, 0.5, 0.5]], "relaxed_in": "r²SCAN", "starting_structure": "a calculated one from the Materials Project", "slab": {"atoms": 35, "thickness_A": 11.8, "surface_cell": {"a": 5.78, "b": 5.78, "gamma": 60.0}}}, "ground_state": {"method": "r²SCAN", "program": "dft", "energy_above_hull_meV_per_atom": 13, "magnetic_order": "none"}, "run_times": {"this_property": ["The learned potential PET-OMat, first guess at the structure, which DFT may not use (7 atoms): 7 s on 4 vCPUs (AMD EPYC).", "The learned potential PET-OMat, screening and relaxations of candidate slabs, 3 runs (at most 112 atoms): from 70 s (1 face) to 6.1 min (7 faces) on 16 vCPUs (AMD EPYC), summing to 8.5 min.", "r²SCAN relaxation in a fixed cell, 3 runs (cell with vacuum): from 31 s (35 atoms, 49 k-points, 5 steps) to 2.2 min (56 atoms, 45 k-points, 5 steps) on 16 vCPUs, summing to 3.9 min.", "r²SCAN single point, 5 runs: from 9 s (14 atoms, 1,610 k-points) to 59 s (56 atoms, 98 k-points, cell with vacuum) on 16 vCPUs, summing to 2.3 min.", "r²SCAN single point (7 atoms, 2,800 k-points): 10 s on 4 vCPUs (AMD EPYC).", "Together these used 3.9 vCPU-hours.", "These runs were for 3 cuts of its faces together."]}}